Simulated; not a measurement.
{"formula": "RbInZrF6", "space_group": "P-31c", "property": "orbital make-up of the electronic states", "method": {"name": "r²SCAN, with Löwdin's projections of the states", "program": "our DFT code", "known_error": "In our tests on 61 crystals, our DFT code and VASP agreed within 0.05 eV on a centre and 1 point on a share nine times in ten, but another choice of orbitals often changes a share by 10 to 60% of itself, and typically moves a centre by 0.1 eV, or by 0.3 for an early metal's d and 0.7 for a metal's p."}, "notes": ["Our DFT code projects the states on free atoms' orbitals, made orthogonal by Löwdin's method, and our own script averages over energy, so counts and shares are approximate.", "A shell's centre is the mean energy of the middle 80% of its filled states, over all its element's atoms, and its marks are the means around their 10% and 90% points. Its count includes its share of the bonds, so a formally empty shell has one too.", "What a shell has below the lowest energy that is counted, as in the 2s bands of N, O and F, is left out, so its count can be short.", "Energies are from the valence-band top, and states are counted down to −12 eV, or −17 for Rb 4p and In 5s. A shell may have gaps between its marks, so its centre is a mean and needn't be a level. Weight in a distant band can pull a mark far out, and the centre too.", "The shares of the highest filled and the lowest empty state are means over any states that are degenerate with them. Those within 0.3 eV can differ, since a flatter band nearby can outweigh that state.", "The rest of the states lies in shells that aren't named, such as most elements' outer s, or in no orbital, as between the atoms. Most metals' empty p shells aren't projected on, so their neighbours' counts and shares take in part of that weight.", "These states are calculated without spin–orbit coupling, which would split In 5p and Rb 4p.", "The remaining notes are on the crystal's structure and ground state.", "The gap of a halide in r²SCAN is typically 25 to 35% too narrow, by our tests."], "values": {"filled_shells": {"Rb 4p": {"electrons_per_atom": 6.0, "centre_eV": -9.46, "lower_mark_eV": -9.5, "upper_mark_eV": -9.4}, "In 5s": {"electrons_per_atom": 1.8, "centre_eV": -1.34, "lower_mark_eV": -5.3, "upper_mark_eV": -0.2}, "In 5p": {"electrons_per_atom": 0.4, "centre_eV": -4.22, "lower_mark_eV": -5.9, "upper_mark_eV": -1.1}, "Zr 4d": {"electrons_per_atom": 1.5, "centre_eV": -5.03, "lower_mark_eV": -5.6, "upper_mark_eV": -4.3}, "F 2p": {"electrons_per_atom": 5.6, "centre_eV": -4.02, "lower_mark_eV": -5.3, "upper_mark_eV": -3.1}}, "shares_within_0.3_eV_of_the_valence_band_top_percent": {"In 5s": 76, "F 2p": 18, "Zr 4d": 2, "In 5p": 2, "the rest": 3}, "shares_within_0.3_eV_of_the_conduction_band_bottom_percent": {"In 5p": 87, "F 2p": 4, "Zr 4d": 3, "In 5s": 1, "the rest": 4}, "shares_of_the_highest_filled_state_percent": {"In 5s": 77, "F 2p": 22, "the rest": 2}, "shares_of_the_lowest_empty_state_percent": {"In 5p": 86, "Zr 4d": 4, "F 2p": 3, "the rest": 7}}, "structure": {"cell": {"a": 6.846, "c": 8.137}, "sites": [["Rb", "2c", "1/3", "2/3", 0.25], ["In", "2b", 0, 0, 0], ["Zr", "2d", "2/3", "1/3", 0.25], ["F", "12i", 0.0965, 0.4158, 0.6112]], "relaxed_in": "r²SCAN", "starting_structure": "a calculated one from the Alexandria database"}, "ground_state": {"method": "r²SCAN", "program": "our DFT code", "energy_above_hull_meV_per_atom": 81, "magnetic_order": "none"}, "notes_on_the_results": {"notes": ["The highest energy at which Rb 4p holds most of the states is −9.41 eV, and the next band begins 3.50 eV above that."]}, "run_times": {"this_property": ["Our DFT code, r²SCAN single point with density of states (18 atoms, 75 k-points, 700-point k-mesh for the density of states): 29 s on 16 vCPUs (Intel Xeon)."]}}